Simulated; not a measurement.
{"formula": "CsK2PdF5", "space_group": "P4/mbm", "property": "phonon spectrum", "method": {"name": "harmonic phonons by finite displacements in r²SCAN", "program": "The DFT code for the forces and phonopy 4.13 for the interpolation, with our own scripts for the force constants and sums", "known_error": "In our tests of r²SCAN on insulators without moments, the highest optical frequency at Γ, without any longitudinal shift, was typically 1.3% from the measured one (91 crystals) and the entropy at 298 K 1.2% (62), with nine in ten within about 6 and 4%, but one soft polar mode was 30% too low."}, "notes": ["The force constants are from frozen waves at 6 distinct wavevectors, on a superlattice that is at least 12 Å across.", "The LO–TO splitting is from Born charges and ε∞ found by perturbation theory with r²SCAN.", "The optical frequencies at Γ are without the shift of the longitudinal modes.", "The sums over the modes are given whether or not the crystal survives to each temperature, and leave out anharmonicity and thermal expansion.", "An instability between the calculated wavevectors could be missed, as could a weak one to a uniform strain.", "The Debye temperature is that of a Debye spectrum with the same mean frequency, and can lie far from the usual one, which rests on the sound waves.", "The dispersion's lines are in the reciprocal axes of the conventional cell, and run from Γ up to the wave that doubles the primitive cell. A point with * is interpolated, which is least sure for the lowest branches, and can make a real mode imaginary. At ζ = 0 the longitudinal modes have their shift for that direction.", "The remaining notes are on the crystal's structure and ground state.", "In our tests on compounds of Rh, Ir, Pd, Pt or Au with oxygen or a halogen, the gap in r²SCAN was typically 30 to 50% narrower than HSE06's, which may itself be too wide."], "values": {"has_imaginary_modes": false, "highest_frequency_cm-1": 571, "optical_frequencies_at_gamma_cm-1": [54, 54, 55, 65, 76, 76, 82, 84, 84, 90, 90, 92, 108, 108, 113, 113, 113, 113, 118, 123, 126, 133, 133, 139, 150, 150, 161, 167, 171, 171, 181, 185, 185, 189, 196, 230, 232, 235, 235, 240, 240, 249, 250, 477, 477, 526, 528, 529, 531, 541, 541], "highest_longitudinal_frequency_at_gamma_cm-1": 570, "frequencies_at_zone_boundary_cm-1": {"X": [39, 39, 44, 44, 63, 63, 65, 65, 75, 75, 84, 84, 85, 85, 100, 100, 104, 104, 112, 112, 124, 124, 130, 130, 131, 131, 144, 144, 149, 149, 167, 167, 178, 178, 193, 193, 201, 201, 233, 233, 240, 240, 248, 248, 250, 250, 477, 477, 526, 526, 530, 530, 552, 552], "Z": [47, 47, 49, 56, 56, 61, 65, 65, 75, 75, 80, 89, 91, 91, 96, 97, 97, 104, 108, 120, 121, 121, 127, 138, 138, 139, 150, 150, 155, 174, 174, 178, 181, 188, 190, 194, 198, 198, 218, 227, 227, 234, 234, 251, 254, 261, 485, 485, 525, 528, 530, 530, 534, 571], "M": [50, 50, 51, 51, 61, 61, 63, 63, 73, 73, 83, 83, 87, 87, 89, 89, 95, 95, 113, 113, 131, 131, 132, 132, 140, 140, 142, 142, 147, 147, 156, 156, 177, 177, 193, 193, 201, 201, 238, 238, 245, 245, 246, 246, 250, 250, 477, 477, 527, 527, 530, 530, 549, 549], "A": [50, 50, 58, 58, 62, 62, 67, 67, 80, 80, 81, 81, 87, 87, 101, 101, 110, 110, 112, 112, 125, 125, 132, 132, 142, 142, 153, 153, 160, 160, 164, 164, 165, 165, 197, 197, 201, 201, 216, 216, 232, 232, 242, 242, 261, 261, 486, 486, 524, 524, 533, 533, 547, 547], "R": [50, 50, 52, 52, 59, 59, 77, 77, 78, 78, 83, 83, 84, 84, 97, 97, 103, 103, 118, 118, 124, 124, 129, 129, 137, 137, 146, 146, 167, 167, 175, 175, 183, 183, 186, 186, 201, 201, 218, 218, 231, 231, 241, 241, 258, 258, 486, 486, 523, 523, 533, 533, 549, 549]}, "dispersion_cm-1": {"(ζ, 0, 0)": {"ζ = 0": [0, 0, 0, 54, 54, 55, 65, 76, 78, 81, 84, 84, 90, 91, 92, 108, 113, 113, 113, 113, 116, 118, 123, 126, 133, 133, 139, 150, 153, 161, 167, 171, 181, 181, 185, 189, 196, 213, 230, 232, 235, 237, 240, 249, 250, 257, 477, 477, 526, 528, 529, 531, 541, 561], "ζ = 1/4*": [21, 24, 37, 50, 53, 59, 64, 75, 77, 78, 84, 84, 88, 89, 97, 102, 105, 108, 109, 121, 122, 122, 124, 126, 132, 137, 138, 143, 158, 159, 159, 171, 176, 180, 190, 194, 195, 207, 230, 234, 238, 240, 241, 250, 250, 255, 477, 477, 526, 527, 529, 531, 545, 559], "ζ = 1/2": [39, 39, 44, 44, 63, 63, 65, 65, 75, 75, 84, 84, 85, 85, 100, 100, 104, 104, 112, 112, 124, 124, 130, 130, 131, 131, 144, 144, 149, 149, 167, 167, 178, 178, 193, 193, 201, 201, 233, 233, 240, 240, 248, 248, 250, 250, 477, 477, 526, 526, 530, 530, 552, 552]}, "(ζ, ζ, 0)": {"ζ = 0": [0, 0, 0, 54, 54, 55, 65, 76, 78, 81, 84, 84, 90, 91, 92, 108, 113, 113, 113, 113, 116, 118, 123, 126, 133, 133, 139, 150, 153, 161, 167, 171, 181, 181, 185, 189, 196, 213, 230, 232, 235, 237, 240, 249, 250, 257, 477, 477, 526, 528, 529, 531, 541, 561], "ζ = 1/4*": [29, 33, 50, 52, 53, 58, 63, 71, 72, 79, 83, 84, 87, 89, 95, 98, 100, 104, 114, 117, 123, 127, 128, 128, 135, 136, 138, 141, 154, 155, 160, 166, 175, 182, 191, 194, 196, 206, 232, 238, 239, 239, 242, 250, 250, 255, 477, 477, 526, 528, 530, 531, 545, 556], "ζ = 1/2": [50, 50, 51, 51, 61, 61, 63, 63, 73, 73, 83, 83, 87, 87, 89, 89, 95, 95, 113, 113, 131, 131, 132, 132, 140, 140, 142, 142, 147, 147, 156, 156, 177, 177, 193, 193, 201, 201, 238, 238, 245, 245, 246, 246, 250, 250, 477, 477, 527, 527, 530, 530, 549, 549]}, "(0, 0, ζ)": {"ζ = 0": [0, 0, 0, 54, 54, 55, 75, 76, 76, 81, 84, 84, 90, 90, 92, 108, 108, 113, 113, 113, 113, 123, 123, 126, 133, 133, 139, 150, 150, 167, 171, 171, 181, 185, 185, 189, 196, 217, 230, 232, 235, 235, 240, 240, 250, 256, 477, 477, 526, 528, 529, 541, 541, 570], "ζ = 1/4*": [28, 28, 46, 52, 55, 55, 73, 73, 81, 83, 83, 84, 88, 88, 94, 96, 101, 101, 111, 118, 118, 125, 125, 134, 134, 139, 149, 151, 151, 171, 173, 173, 179, 190, 191, 191, 195, 200, 223, 232, 232, 237, 237, 244, 256, 257, 481, 481, 526, 527, 532, 536, 536, 571], "ζ = 1/2": [47, 47, 49, 56, 56, 61, 65, 65, 75, 75, 80, 89, 91, 91, 96, 97, 97, 104, 108, 120, 121, 121, 127, 138, 138, 139, 150, 150, 155, 174, 174, 178, 181, 188, 190, 194, 198, 198, 218, 227, 227, 234, 234, 251, 254, 261, 485, 485, 525, 528, 530, 530, 534, 571]}}, "density_of_states": {"bin_width_cm-1": 40, "percent_of_modes": [2, 17, 19, 17, 14, 10, 7, 0, 0, 0, 0, 1, 2, 11, 0]}, "mean_frequency_cm-1": 195, "mean_frequency_by_element_cm-1": {"Cs": 63, "K": 134, "Pd": 190, "F": 247}, "debye_temperature_of_the_mean_frequency_K": 374, "widest_gap_cm-1": 216, "branch_groups": [{"branches": 46, "range_cm-1": [0, 261], "kinetic_energy_percent": {"F": 50, "K": 26, "Cs": 13, "Pd": 11}}, {"branches": 2, "range_cm-1": [477, 486], "kinetic_energy_percent": {"F": 100}}, {"branches": 6, "range_cm-1": [523, 571], "kinetic_energy_percent": {"F": 82, "Pd": 18}}], "zero_point_energy_meV_per_atom": 36.3, "vibrational_free_energy_meV_per_atom": {"50 K": 35, "100 K": 31, "200 K": 11, "298 K": -20, "600 K": -155, "1000 K": -393}, "vibrational_entropy_J_per_K_mol_atoms": {"50 K": 4.6, "100 K": 12.8, "200 K": 25.4, "298 K": 34.1, "600 K": 50.6, "1000 K": 63.1}, "isochoric_heat_capacity_J_per_K_mol_atoms": {"50 K": 8.3, "100 K": 15.3, "200 K": 20.6, "298 K": 22.6, "600 K": 24.3, "1000 K": 24.7}, "isochoric_specific_heat_at_298_K_J_per_g_K": 0.492, "mean_on_site_force_constant_N_per_m": {"Cs": 35, "K": 45, "Pd": 417, "F": 97}, "rms_displacement_along_one_axis_at_298_K_Å": {"Cs": 0.138, "K": 0.128, "Pd": 0.105, "F": 0.152}, "rms_displacement_along_one_axis_at_0_K_Å": {"Cs": 0.047, "K": 0.06, "Pd": 0.04, "F": 0.074}, "rms_displacement_by_axis_at_298_K_Å": {"Cs": {"c": 0.147, "perpendicular to c": 0.133}, "K": {"c": 0.126, "perpendicular to c": 0.129}, "Pd": {"c": 0.1, "perpendicular to c": 0.108}, "F": {"c": 0.144, "perpendicular to c": 0.155}}}, "structure": {"cell": {"a": 7.317, "c": 6.211}, "sites": [["Cs", "2a", 0, 0, 0], ["K", "4h", 0.1753, 0.6753, 0.5], ["Pd", "2d", 0, 0.5, 0], ["F", "2b", 0, 0, 0.5], ["F", "8k", 0.3681, 0.8681, 0.2269]], "relaxed_in": "r²SCAN", "starting_structure": "a calculated one from the Materials Project"}, "ground_state": {"method": "r²SCAN", "program": "dft", "energy_above_hull_meV_per_atom": 0, "magnetic_order": "none"}, "notes_on_the_results": {"notes": ["The zone's boundary is listed only where a wave doubles the cell. The softest mode there has 47% of its kinetic energy on Cs, 23% on Pd, 19% on F and 11% on K, and moves the atoms mostly perpendicular to c. Cs moves furthest."]}, "run_times": {"this_property": ["r²SCAN single point (18 atoms, 64 k-points): 18 s on 4 vCPUs (AMD EPYC).", "r²SCAN single point, 42 runs: from 10 s (18 atoms, 64 k-points) to 28 s (36 atoms, 32 k-points) on 16 vCPUs (AMD EPYC), summing to 15 min.", "r²SCAN DFPT permittivity and Born charges with their ground state (18 atoms, 48 k-points, further k-points of its own for the field's response): 18 s on 16 vCPUs (AMD EPYC).", "phonopy, phonon spectrum and thermal properties from given force constants (18 atoms): 3 s on 4 vCPUs (AMD EPYC).", "phonopy, phonon density of states from given force constants (18 atoms): 3 s on 4 vCPUs (AMD EPYC).", "phonopy, phonon dispersion from given force constants (18 atoms): 2 s on 4 vCPUs (AMD EPYC).", "Together these used 4.0 vCPU-hours."]}}